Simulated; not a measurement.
{"material": "amorphous SiO₂/largely crystalline HfO₂ with an oxide layer of 75% Th and 25% B", "family": "dipole layers between amorphous silica and largely crystalline hafnia", "design": {"dopant": "B", "codopant": "Th", "share": 75}, "added_cations_1e14_per_cm2": {"B": 1.81, "Th": 5.44}, "method": "Learned potentials made this structure. NEP89 quenched the two films, and PET-MAD relaxed them, and then, with every mass set to 25 u, melted the middle of the stack at 5000 K, held it at 3200 K for 4.5 ps, cooled it to 1400 K in 9 ps and then to 100 K, and relaxed it. r²SCAN at 500 eV (PAW, Γ point, dipole correction) then relaxed it for up to 12 steps, towards 0.12 eV/Å. Atoms tagged 0 stayed where the potentials put them, and those tagged 2 moved as one body. The undoped stacks' and crystalline oxides' values were calculated beforehand in the DFT code, with the same PAW files. A threshold shift is the vacuum step of a blank, which is the same stack with a layer of HfO₂, less this stack's.", "check_against_measurements": "This method missed its check: for six elements, differences between mean shifts were 0.32 V off, where 0.25 was allowed and predicting no change gives 0.44. That supports a large change's direction, and not its size. The other quantities are unchecked. No measured shift was compared for B. No measured shift was compared for Th.", "limits": "There is no silicon channel, gate metal or fixed charge, and the layer was put at the interface by hand. The potentials have no explicit long-range electrostatics. PET-MAD's energies favour large dipoles more than r²SCAN's do, so it probably exaggerates differences between layers. The slab's free faces can set its gap. The melt's height is fixed by an assumed volume for each oxide, which the added thickness mostly repeats.", "note": "This is one small glass. Its step scatters from glass to glass by 0.6 to 1.2 V, depending on the layer, so only the mean of many is a prediction. A state's shares are as the DFT code divides it among the atoms, and another division would give other shares.", "zero_of_the_shifts": "The blank only adds HfO₂ to HfO₂, which should shift nothing, yet its vacuum step lies 0.26 ± 0.05 V from that of the stack with no layer, for an unknown cause. So the zero of these shifts is unsure by about that much, and those from the blank were mostly more negative than the measured ones.", "threshold_shift_of_all_cells_V": {"mean": -0.376, "standard_error": 0.064, "cells": 128, "mean_from_the_stack_with_no_layer": -0.111}, "r2SCAN": {"vacuum_step_hafnia_less_silica_eV": -1.833, "slab_gap_eV": 4.326, "highest_filled_state_shares": {"Si": 0.02, "O": 0.94, "Hf": 0.01, "Th": 0.03, "B": 0.01}, "lowest_empty_state_shares": {"Si": 0.0, "O": 0.39, "Hf": 0.61, "Th": 0.0, "B": 0.0}, "threshold_shift_V": 0.289, "largest_force_left_eV_per_angstrom": 0.117, "dopants": {"B": {"effective_coordination_number": 2.99, "oxygen_bond_angstrom": 1.365, "share_of_its_oxygens_on_Si": 0.67, "share_of_its_oxygens_on_Hf": 0.0}, "Th": {"effective_coordination_number": 5.95, "oxygen_bond_angstrom": 2.341, "share_of_its_oxygens_on_Si": 0.21, "share_of_its_oxygens_on_Hf": 0.75}}, "Si_O_Si_bridges": 43, "oxygens_on_one_Si": 10, "O_O_bonds": 0}, "structure_from_the_learned_potentials": {"cell_angstrom": [10.5, 10.5, 29.0], "elements": "Si O Si Si Si O O O O Si O O Si O O O O O Si O O Si O O Si Si O Si O Si O O O O Si O O Si O Si O O O Si Si O Si Si Si O Si O O O Si O O O O O O O O Si O O O O O Si O O Hf O Hf O O O O O O Hf O O O Hf Hf O Hf O O Hf Hf Hf O O Hf O Hf O O Hf Hf Hf O Hf O O O Hf O O Hf Hf Hf O O O O O O Hf O O Hf O O O O O O O O O O Hf O O Hf Hf O O O O O O O Th O O B O Th O O O O O O Th O Th O O Th Th B", "tags": "00001001110001000001110011011001110110111000011011000011100110111100100022121212221221212222211121112112212222112212212112211122222111111211111111111111111111111111111", "positions_angstrom": [[8.664, 9.329, 6.057], [10.185, 8.838, 5.997], [7.684, 6.596, 5.911], [7.259, 2.282, 8.336], [8.16, 6.05, 13.652], [2.057, 10.131, 5.978], [5.978, 1.662, 7.543], [2.998, 5.438, 11.04], [4.906, 7.166, 11.932], [2.835, 2.35, 8.938], [9.453, 3.037, 5.064], [3.985, 9.291, 7.454], [4.941, 5.082, 6.084], [10.012, 10.209, 9.368], [10.035, 4.465, 7.313], [1.264, 8.725, 8.042], [8.048, 9.364, 7.578], [1.68, 3.224, 8.11], [7.469, 8.053, 8.377], [3.717, 10.458, 12.229], [3.735, 7.325, 9.496], [3.487, 0.586, 13.691], [6.226, 5.941, 5.567], [8.746, 0.332, 5.447], [5.317, 4.36, 8.986], [4.252, 6.369, 10.708], [8.416, 2.32, 7.221], [8.502, 10.267, 10.012], [4.141, 3.272, 9.154], [5.539, 1.998, 5.997], [4.389, 0.881, 5.726], [0.814, 6.26, 12.124], [10.425, 7.77, 10.221], [7.727, 1.12, 9.457], [3.386, 0.126, 6.768], [1.457, 3.628, 11.941], [0.651, 4.941, 9.8], [2.026, 5.938, 5.931], [8.787, 6.503, 12.18], [3.206, 10.469, 10.682], [6.802, 3.685, 8.944], [6.88, 1.986, 5.074], [7.811, 8.13, 5.309], [4.512, 8.522, 8.755], [0.859, 4.606, 8.227], [9.826, 0.243, 13.717], [1.919, 3.139, 13.423], [1.22, 8.806, 6.421], [1.451, 5.072, 11.224], [5.427, 5.373, 10.214], [9.922, 4.499, 5.684], [8.8, 5.603, 5.288], [1.813, 5.718, 7.532], [5.887, 7.891, 8.236], [10.131, 7.321, 11.777], [3.301, 3.783, 13.925], [6.575, 6.385, 13.498], [4.932, 5.23, 7.687], [3.539, 5.602, 5.465], [1.868, 9.557, 10.473], [2.102, 1.483, 13.569], [0.9, 5.006, 5.168], [4.436, 9.769, 9.859], [0.656, 9.059, 9.514], [7.79, 8.744, 9.842], [8.493, 5.335, 19.923], [4.967, 3.49, 5.773], [1.839, 7.519, 5.678], [10.204, 8.711, 12.646], [8.409, 1.913, 5.65], [7.998, 6.759, 7.525], [3.024, 1.074, 8.011], [6.118, 5.293, 22.41], [7.23, 3.543, 22.12], [4.532, 10.402, 19.789], [9.951, 0.041, 21.922], [8.532, 1.899, 20.032], [7.561, 1.794, 23.934], [5.701, 5.443, 16.246], [4.752, 1.791, 23.886], [9.95, 3.536, 21.918], [3.454, 0.04, 23.509], [3.026, 6.838, 18.595], [1.982, 0.04, 22.117], [7.232, 0.045, 22.121], [1.63, 5.29, 18.07], [0.867, 1.79, 22.399], [3.298, 1.504, 19.68], [0.868, 8.79, 22.402], [2.31, 8.792, 23.932], [2.309, 1.793, 23.925], [8.706, 3.541, 23.507], [0.868, 5.289, 22.4], [4.398, 3.303, 19.882], [9.481, 9.182, 16.299], [5.685, 7.34, 18.175], [6.119, 8.795, 22.408], [0.264, 5.333, 16.45], [9.648, 7.059, 19.844], [0.408, 3.528, 18.177], [4.702, 0.043, 21.926], [4.567, 7.251, 19.887], [4.72, 0.324, 16.354], [8.706, 0.043, 23.509], [7.563, 5.292, 23.936], [9.747, 0.144, 19.736], [10.004, 1.792, 23.879], [4.753, 5.292, 23.885], [1.98, 7.04, 22.118], [6.116, 1.794, 22.409], [3.008, 5.179, 16.569], [5.855, 0.11, 18.258], [3.455, 7.04, 23.51], [3.452, 3.54, 23.509], [1.879, 8.704, 18.632], [9.949, 7.04, 21.918], [4.752, 8.79, 23.882], [2.754, 3.846, 18.957], [2.309, 5.29, 23.931], [8.525, 0.465, 18.046], [5.824, 1.753, 20.25], [8.708, 7.041, 23.51], [7.562, 8.797, 23.936], [0.586, 1.852, 20.183], [1.754, 1.942, 18.291], [5.396, 5.314, 20.158], [4.701, 7.041, 21.925], [10.004, 5.289, 23.875], [4.701, 3.541, 21.927], [1.981, 3.542, 22.114], [10.004, 8.786, 23.878], [0.49, 7.114, 18.342], [0.568, 8.776, 20.291], [5.827, 8.799, 20.326], [6.22, 1.778, 16.463], [10.123, 7.256, 16.317], [0.586, 5.296, 20.204], [7.23, 7.044, 22.126], [7.045, 1.841, 18.446], [9.662, 3.586, 19.807], [3.315, 1.875, 16.893], [5.553, 3.433, 18.276], [3.243, 8.846, 20.178], [8.282, 3.474, 17.912], [4.395, 6.951, 14.191], [0.548, 1.684, 16.457], [8.558, 6.92, 17.677], [6.88, 5.347, 18.161], [0.886, 10.499, 18.379], [8.938, 6.961, 14.764], [5.318, 6.828, 13.208], [8.637, 8.83, 19.609], [0.751, 10.346, 15.366], [8.726, 10.379, 11.627], [3.544, 9.676, 17.79], [0.661, 3.467, 14.351], [2.734, 1.525, 10.361], [8.364, 4.542, 14.238], [1.538, 8.206, 16.368], [4.1, 7.294, 16.268], [3.126, 10.011, 14.891], [9.653, 3.489, 15.805], [5.706, 9.084, 16.001], [4.693, 1.359, 14.44], [7.479, 9.014, 17.512], [4.539, 3.561, 15.742], [9.557, 9.965, 12.645]]}, "structure_after_r2SCAN": {"cell_angstrom": [10.5, 10.5, 29.0], "elements": "Si O Si Si Si O O O O Si O O Si O O O O O Si O O Si O O Si Si O Si O Si O O O O Si O O Si O Si O O O Si Si O Si Si Si O Si O O O Si O O O O O O O O Si O O O O O Si O O Hf O Hf O O O O O O Hf O O O Hf Hf O Hf O O Hf Hf Hf O O Hf O Hf O O Hf Hf Hf O Hf O O O Hf O O Hf Hf Hf O O O O O O Hf O O Hf O O O O O O O O O O Hf O O Hf Hf O O O O O O O Th O O B O Th O O O O O O Th O Th O O Th Th B", "tags": "00001001110001000001110011011001110110111000011011000011100110111100100022121212221221212222211121112112212222112212212112211122222111111211111111111111111111111111111", "positions_angstrom": [[8.664, 9.329, 6.057], [10.185, 8.838, 5.997], [7.684, 6.596, 5.911], [7.259, 2.282, 8.336], [7.782, 6.55, 13.552], [2.057, 10.131, 5.978], [5.978, 1.662, 7.543], [2.787, 5.452, 10.966], [4.52, 7.328, 11.794], [2.822, 2.346, 8.936], [9.453, 3.037, 5.064], [3.985, 9.291, 7.454], [4.941, 5.082, 6.084], [9.978, 10.233, 9.35], [10.035, 4.465, 7.313], [1.264, 8.725, 8.042], [8.048, 9.364, 7.578], [1.68, 3.224, 8.11], [7.469, 8.053, 8.377], [3.497, 10.546, 12.288], [3.649, 7.296, 9.339], [3.082, 0.805, 13.643], [6.226, 5.941, 5.567], [8.746, 0.332, 5.447], [5.286, 4.363, 9.001], [4.045, 6.374, 10.61], [8.416, 2.32, 7.221], [8.462, 10.28, 9.974], [4.133, 3.251, 9.151], [5.539, 1.998, 5.997], [4.389, 0.881, 5.726], [0.574, 6.293, 12.09], [10.337, 7.779, 10.137], [7.693, 1.128, 9.438], [3.386, 0.126, 6.768], [1.095, 3.675, 11.822], [0.488, 5.016, 9.729], [2.026, 5.938, 5.931], [8.535, 6.749, 12.094], [3.12, 10.464, 10.694], [6.774, 3.686, 8.955], [6.88, 1.986, 5.074], [7.811, 8.13, 5.309], [4.512, 8.522, 8.755], [0.859, 4.606, 8.227], [9.56, 0.244, 13.709], [1.286, 3.235, 13.365], [1.22, 8.806, 6.421], [1.227, 5.135, 11.166], [5.273, 5.373, 10.25], [9.922, 4.499, 5.684], [8.8, 5.603, 5.288], [1.813, 5.718, 7.532], [5.887, 7.891, 8.236], [9.964, 7.417, 11.696], [2.484, 4.073, 14.033], [6.226, 6.939, 13.381], [4.932, 5.23, 7.687], [3.539, 5.602, 5.465], [1.8, 9.545, 10.47], [1.659, 1.613, 13.441], [0.9, 5.006, 5.168], [4.37, 9.733, 9.912], [0.608, 9.068, 9.484], [7.766, 8.749, 9.836], [7.799, 5.949, 19.835], [4.967, 3.49, 5.773], [1.839, 7.519, 5.678], [10.135, 8.809, 12.523], [8.409, 1.913, 5.65], [7.998, 6.759, 7.525], [3.024, 1.074, 8.011], [5.365, 5.906, 22.349], [6.476, 4.156, 22.059], [3.843, 10.992, 19.716], [9.198, 0.654, 21.861], [7.847, 2.507, 19.987], [6.807, 2.407, 23.873], [5.087, 5.962, 16.156], [3.998, 2.403, 23.825], [9.197, 4.149, 21.857], [2.7, 0.653, 23.448], [2.388, 7.426, 18.529], [1.228, 0.652, 22.056], [6.478, 0.658, 22.059], [1.042, 5.898, 17.925], [0.113, 2.403, 22.338], [2.636, 2.114, 19.624], [0.115, 9.403, 22.341], [1.556, 9.404, 23.871], [1.556, 2.406, 23.864], [7.953, 4.153, 23.446], [0.115, 5.902, 22.339], [3.734, 3.91, 19.816], [8.954, 9.754, 16.308], [5.049, 7.918, 18.086], [5.366, 9.407, 22.347], [-0.263, 5.903, 16.254], [8.996, 7.632, 19.775], [-0.25, 4.201, 18.118], [3.949, 0.656, 21.865], [3.921, 7.846, 19.802], [4.119, 0.872, 16.341], [7.952, 0.656, 23.448], [6.809, 5.904, 23.875], [9.074, 0.738, 19.663], [9.25, 2.404, 23.817], [3.999, 5.905, 23.824], [1.227, 7.653, 22.057], [5.362, 2.406, 22.348], [2.426, 5.79, 16.467], [5.228, 0.7, 18.217], [2.701, 7.652, 23.449], [2.698, 4.153, 23.448], [1.23, 9.262, 18.616], [9.196, 7.652, 21.857], [3.999, 9.403, 23.821], [2.109, 4.443, 18.848], [1.556, 5.903, 23.87], [7.885, 1.081, 17.991], [5.134, 2.361, 20.199], [7.955, 7.654, 23.449], [6.809, 9.41, 23.874], [-0.111, 2.476, 20.109], [1.075, 2.565, 18.283], [4.726, 5.916, 20.101], [3.948, 7.654, 21.864], [9.251, 5.901, 23.814], [3.948, 4.154, 21.866], [1.228, 4.155, 22.052], [9.251, 9.399, 23.817], [-0.149, 7.66, 18.271], [-0.121, 9.341, 20.236], [5.139, 9.41, 20.267], [5.57, 2.376, 16.421], [9.537, 7.828, 16.224], [-0.128, 5.908, 20.186], [6.477, 7.657, 22.064], [6.384, 2.439, 18.417], [8.979, 4.21, 19.733], [2.645, 2.377, 16.815], [4.898, 4.029, 18.219], [2.566, 9.429, 20.143], [7.633, 4.066, 17.851], [4.012, 7.476, 14.063], [-0.108, 2.262, 16.556], [7.917, 7.489, 17.528], [6.234, 5.935, 18.063], [0.271, 11.068, 18.373], [8.504, 7.578, 14.579], [4.935, 7.249, 13.098], [7.98, 9.42, 19.508], [0.318, 10.895, 15.449], [8.601, 10.439, 11.583], [2.912, 10.252, 17.777], [-0.119, 3.35, 14.13], [2.679, 1.524, 10.349], [7.9, 5.087, 14.251], [0.97, 8.745, 16.322], [3.51, 7.897, 16.102], [2.692, 10.314, 14.911], [9.119, 4.006, 15.782], [5.144, 9.649, 15.974], [4.15, 1.758, 14.392], [6.898, 9.616, 17.424], [3.893, 4.073, 15.711], [9.41, 10.0, 12.595]]}, "run_times": ["melt and quench of 2 cells with the learned potential PET-MAD, 64 runs (167 atoms): 2,367 to 5,486 s each on 4 vCPUs (AMD EPYC, Intel Xeon).", "r²SCAN relaxation, 128 runs (167 atoms): 151 to 1,305 s each on 16 vCPUs (AMD EPYC, Intel Xeon).", "HSE06 single point, 4 runs (167 atoms): 779 to 1,494 s each on 16 vCPUs (AMD EPYC, Intel Xeon)."]}